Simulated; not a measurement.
{"formula": "Sc3MgCo8", "space_group": "R3m", "property": "Bader charges", "method": {"name": "r²SCAN, with Bader's analysis of the density", "program": "our DFT code", "known_error": "In our tests on over 100 crystals, our DFT code's and VASP's mean charges of an element differed by 0.01 e in the median, and by about 0.3 e at most, in perchlorates, where our DFT code's match a calculation with all the electrons."}, "notes": ["Sites are numbered by element in the order of the structure's list, and are given only where an element's atoms differ by 0.05 e or more.", "A Bader charge is not an oxidation state: in a salt it's usually smaller, and in an alloy it also counts how the atoms share the space.", "Our own script averages the atoms' charges, and gives any maximum of the density on a bond between two like atoms of a non-metal or metalloid to those atoms.", "Electrons between the atoms, as in an electride, count as an atom's unless the density has a maximum there.", "The remaining notes are on the crystal's structure and ground state.", "r²SCAN can give a metal moments that are too large, or that the real one lacks, and can choose the wrong order."], "structure": {"cell": {"a": 4.877, "c": 23.757}, "sites": [["Sc", "3a", 0, 0, 0], ["Sc", "3a", 0, 0, 0.1273], ["Sc", "3a", 0, 0, 0.5046], ["Mg", "3a", 0, 0, 0.6277], ["Co", "3a", 0, 0, 0.3138], ["Co", "3a", 0, 0, 0.8146], ["Co", "9b", 0.1669, 0.8331, 0.3973], ["Co", "9b", 0.1648, 0.8352, 0.8982]], "relaxed_in": "r²SCAN", "starting_structure": "a calculated one from the Alexandria database"}, "values": {"mean_charges_e": {"Sc": 1.48, "Mg": 1.55, "Co": -0.75}, "charges_of_unlike_sites_e": {"Co1": -0.78, "Co2": -0.71, "Co3": -0.74, "Co4": -0.76}, "mean_basin_volumes_Å3": {"Sc": 10.7, "Mg": 5.6, "Co": 15.7}}, "ground_state": {"method": "r²SCAN", "program": "our DFT code", "energy_above_hull_meV_per_atom": 0, "magnetic_order": "ferromagnetic"}, "run_times": {"this_property": ["Our DFT code, r²SCAN single point with Bader charges (12 atoms, 784 k-points, spin-polarised): 77 s on 16 vCPUs (AMD EPYC)."]}}